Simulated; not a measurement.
{"formula": "Ti6CuTe2", "space_group": "P-62m", "property": "relaxed structure and formation energy", "method": {"name": "r²SCAN", "program": "dft", "known_error": "On compounds other than oxides and halides in our tests, it missed measured formation enthalpies by 0.06 eV per atom and volumes by 1.6% on average. Its competing phases and elements may have used any of our builds. Put on one zero, their energies agreed within 0.13 meV per atom in nine of ten, but about one magnetic run in fifty ended in another state."}, "notes": ["A learned potential took the relaxation's first steps, and DFT finished it. No distortion of lower symmetry was looked for, except any that an order of spins or orbitals brings, so the crystal may be unstable against one.", "The values with spin–orbit coupling rest on a further run, with no atom moved. All the others leave it out.", "The hull is built from a list of measured and predicted phases of these elements, in the same method. Most of those were relaxed by a learned potential and then loosely by DFT, which in a few left the potential's cell as it was.", "In our tests the cohesive energies of 22 transition metals missed by 0.4 eV per atom on average, and a compound carries its elements' errors in proportion.", "The states at the Fermi level are averaged over about 0.1 eV.", "A label such as Ti1 counts that element's sites, in the structure's order.", "The formation energy is relative to ω-Ti (lower in r²SCAN than its usual form), fcc Cu and trigonal Te.", "Our list of phases has no other structure of this formula, so none was compared."], "structure": {"cell": {"a": 7.107, "c": 3.624}, "sites": [["Ti", "3f", 0.3986, 0, 0], ["Ti", "3g", 0.7635, 0, 0.5], ["Cu", "1a", 0, 0, 0], ["Te", "2d", "1/3", "2/3", 0.5]], "relaxed_in": "r²SCAN", "before_relaxation": {"source": "a calculated one from the Open Quantum Materials Database", "space_group": "P-62m", "cell": {"a": 7.121, "c": 3.617}, "sites": [["Ti", "3f", 0.3977, 0, 0], ["Ti", "3g", 0.7635, 0, 0.5], ["Cu", "1a", 0, 0, 0], ["Te", "2d", "1/3", "2/3", 0.5]]}}, "values": {"formation_energy_eV_per_atom": -0.406, "energy_above_hull_meV_per_atom": 27, "cohesive_energy_eV_per_atom": 4.47, "band_gap_eV": 0.0, "states_at_fermi_level_per_eV_per_atom": 0.52, "unenhanced_sommerfeld_coefficient_mJ_per_K2_per_mol_of_atoms": 1.22, "density_g_per_cm3": 6.35, "volume_Å3_per_atom": 17.61, "magnetic_order": "none", "formation_energy_with_spin_orbit_eV_per_atom": -0.401, "band_gap_with_spin_orbit_eV": 0.0, "states_at_fermi_level_with_spin_orbit_per_eV_per_atom": 0.52, "dimensions_of_bonding": 3, "is_polar": false, "nearest_neighbours_Å": {"Ti–Cu": 2.47, "Ti–Te": 2.78}, "neighbours": {"Ti1": "4 Te at 2.83 Å, 1 Cu at 2.83 Å and 6 Ti (4 at 3.06 and 2 at 3.16 Å)", "Ti2": "2 Cu at 2.47 Å (94° apart), 2 Te at 2.78 Å and 8 Ti (2 at 2.91, 4 at 3.06 and 2 at 3.16 Å)", "Cu": "9 Ti (6 at 2.47 and 3 at 2.83 Å) [tricapped trigonal prism]", "Te": "9 Ti (3 at 2.78 and 6 at 2.83 Å)"}, "shortest_distances_of_other_pairs_Å": {"Cu–Cu": 3.62}, "lowest_mixture_of_other_formulas": [{"formula": "Ti5Te4", "space_group": "I4/m", "share_of_atoms": 0.5, "formation_energy_eV_per_atom": -0.788, "structure_is_from": "the Materials Project"}, {"formula": "Ti2Cu", "space_group": "I4/mmm", "share_of_atoms": 0.333, "formation_energy_eV_per_atom": -0.117, "structure_is_from": "the Materials Project"}, {"formula": "Ti", "share_of_atoms": 0.167}], "energy_above_that_mixture_meV_per_atom": 27}, "notes_on_the_results": {"notes": ["Through its 4 Te, Ti1 shares edges with 8 Ti, and corners with 16 Ti (Ti–Te–Ti 66 to 140°). Through its 2 Te, Ti2 shares edges with 2 Ti, and corners with 12 Ti (Ti–Te–Ti 66 to 140°). That count leaves out Cu.", "The relaxed crystal is itself among the listed phases, one from OQMD.", "No lower state came from starting with parallel or opposed spins."]}, "run_times": {"relaxation_and_ground_state": ["The learned potential PET-MAD, first guess at the structure, which DFT may not use (9 atoms): 13 s on 4 vCPUs (AMD EPYC).", "r²SCAN single point, 9 runs: from 12 s (9 atoms, 250 k-points, light settings) to 47 s (18 atoms, 5×5×5 k-mesh, spin-polarised, light settings) on 4 vCPUs (AMD EPYC), summing to 3.7 min.", "r²SCAN single point, 3 runs (18 atoms, 180 k-points, spin-polarised, light settings): 25 to 34 s each on 16 vCPUs (AMD EPYC), summing to 86 s.", "r²SCAN relaxation (9 atoms, 270 k-points, 5 steps): 34 s on 4 vCPUs (AMD EPYC).", "r²SCAN single point with band energies (9 atoms, 396 k-points, bands at 148 k-points): 11 s on 16 vCPUs (Intel Xeon).", "r²SCAN single point with density of states (9 atoms, 128 k-points, 1,024-point k-mesh for the density of states): 22 s on 4 vCPUs (AMD EPYC).", "r²SCAN+SOC single point with density of states (9 atoms, 128 k-points, 1,024-point k-mesh for the density of states): 21 s on 16 vCPUs (AMD EPYC).", "Together these used 51 vCPU-minutes."]}}